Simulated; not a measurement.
{"formula": "Ti6ZnGa", "space_group": "P4/mmm", "property": "magnetic moments under pressure", "method": {"name": "r²SCAN, from cells of slightly less and more volume with the shape and atoms relaxed, at 0 K", "program": "dft", "known_error": "In our tests of r²SCAN on three strongly magnetic metals, the net moment's fall with pressure was within 12% of the measured one in two of them, but three times too small in YFe₂, and in 29 crystals whose d ln m/d ln V was 1 or more, another meta-GGA found no magnetic order in half, and typically differed by a factor of two in the rest."}, "notes": ["The remaining notes are on the crystal's structure and ground state.", "r²SCAN can give a metal moments that are too large, or that the real one lacks, and can choose the wrong order."], "structure": {"cell": {"a": 4.026, "c": 7.979}, "sites": [["Ti", "1a", 0, 0, 0], ["Ti", "1b", 0, 0, 0.5], ["Ti", "4i", 0, 0.5, 0.2505], ["Zn", "1c", 0.5, 0.5, 0], ["Ga", "1d", 0.5, 0.5, 0.5]], "relaxed_in": "r²SCAN", "starting_structure": "a calculated one from the Alexandria database"}, "values": {"log_moment_slope_with_log_volume": 3.81, "hydrostatic_bulk_modulus_GPa": 110}, "ground_state": {"method": "r²SCAN", "program": "dft", "energy_above_hull_meV_per_atom": 10, "magnetic_order": "antiferromagnetic"}, "notes_on_the_results": {"notes": ["With 2% less and more volume (steps of 0.02 in ln V), and the shape and atoms relaxed, in the same magnetic order, the pressure changes by +2.30 and −2.12 GPa, which is a bulk modulus of 110 GPa. Each 1% of volume changes a by 0.35% and c by 0.29%.", "The integral of the spin density's size, which is 0.41 μB per atom, changes by −7.81% when squeezed and by +7.43% when stretched, so d ln m/d ln V is 3.81."]}, "run_times": {"this_property": ["r²SCAN relaxation in a fixed cell, 5 runs (8 atoms, 648 k-points, spin-polarised): from 17 s (1 step) to 50 s (3 steps) on 16 vCPUs (Intel Xeon), summing to 2.5 min."]}}